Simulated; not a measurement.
{"formula": "Ba2Nb5O9", "space_group": "P4/mmm", "property": "phonon spectrum", "method": {"name": "harmonic phonons by finite displacements in r²SCAN", "program": "The DFT code for the forces and phonopy 4.13 for the interpolation, with our own scripts for the force constants and sums", "known_error": "In our tests on crystals that r²SCAN makes metals without moments, the entropy at 298 K was typically 2% from the measured one and at worst 13% too low (13 crystals), the highest optical frequency at Γ, without any longitudinal shift, typically 4% and at worst 14% (14), and the zone's boundary wasn't tested."}, "notes": ["The force constants are from frozen waves at 6 distinct wavevectors, on a superlattice that is at least 8 Å across.", "The electrons are smeared by 0.15 eV, which weakens any anomaly that comes from the Fermi surface.", "On a superlattice under 10 Å across the displacements may be off by 5% or more, since it has few of the long waves on which they rest.", "The sums over the modes are given whether or not the crystal survives to each temperature, and leave out anharmonicity, thermal expansion and the electrons' part.", "The k-points can move a metal's low modes far: in our tests a denser mesh raised one by half in one metal, and made a large imaginary one real in another.", "An instability that the Fermi surface causes between the calculated wavevectors could be missed, as could a weak one to a uniform strain.", "The Debye temperature is that of a Debye spectrum with the same mean frequency, and can lie far from the usual one, which rests on the sound waves.", "The dispersion's lines are in the reciprocal axes of the conventional cell, and run from Γ up to the wave that doubles the primitive cell. A point with * is interpolated, which is least sure for the lowest branches, and can make a real mode imaginary. On a superlattice under 10 Å across, a low mode with * can be off by half or more, as one was in our test of HfVGe."], "caution": "Some of these results are doubtful; see the notes after them.", "structure": {"cell": {"a": 4.179, "c": 12.246}, "sites": [["Ba", "2g", 0, 0, 0.1682], ["Nb", "1c", 0.5, 0.5, 0], ["Nb", "2e", 0, 0.5, 0.5], ["Nb", "2h", 0.5, 0.5, 0.337], ["O", "1b", 0, 0, 0.5], ["O", "2f", 0, 0.5, 0], ["O", "2h", 0.5, 0.5, 0.1607], ["O", "4i", 0, 0.5, 0.3273]], "relaxed_in": "r²SCAN", "starting_structure": "a measured one from the Crystallography Open Database"}, "values": {"has_imaginary_modes": false, "highest_frequency_cm-1": 674, "optical_frequencies_at_gamma_cm-1": [82, 82, 84, 84, 117, 117, 125, 125, 160, 160, 170, 170, 177, 193, 193, 202, 232, 244, 244, 255, 296, 296, 312, 314, 323, 323, 328, 328, 336, 336, 414, 456, 456, 466, 494, 501, 505, 505, 508, 508, 528, 538, 538, 572, 623], "frequencies_at_zone_boundary_cm-1": {"Z": [45, 45, 52, 52, 82, 82, 97, 97, 126, 126, 131, 149, 149, 160, 185, 185, 193, 193, 202, 232, 232, 241, 255, 302, 302, 313, 314, 323, 323, 329, 329, 334, 334, 425, 456, 456, 466, 493, 501, 505, 505, 508, 508, 522, 538, 538, 578, 627], "R": [88, 89, 92, 92, 101, 117, 135, 137, 150, 154, 160, 163, 176, 184, 208, 216, 219, 246, 251, 252, 257, 264, 272, 298, 300, 307, 312, 319, 319, 357, 358, 375, 399, 414, 432, 442, 474, 499, 499, 503, 507, 508, 530, 537, 561, 574, 637, 646], "X": [88, 89, 91, 93, 100, 119, 131, 135, 142, 145, 168, 176, 190, 193, 200, 203, 206, 250, 252, 257, 258, 263, 270, 299, 306, 306, 315, 316, 316, 358, 360, 375, 390, 420, 432, 445, 470, 499, 499, 502, 507, 511, 530, 537, 565, 569, 638, 646], "M": [94, 99, 99, 107, 107, 107, 141, 141, 165, 174, 191, 191, 213, 218, 220, 224, 228, 228, 243, 263, 263, 278, 283, 283, 296, 300, 329, 346, 346, 379, 387, 387, 402, 414, 479, 479, 490, 490, 519, 520, 524, 531, 548, 616, 629, 635, 635, 674], "A": [94, 98, 98, 107, 108, 108, 149, 149, 165, 174, 181, 181, 191, 220, 224, 231, 231, 243, 257, 260, 262, 262, 290, 290, 298, 300, 329, 336, 336, 385, 391, 391, 394, 417, 479, 479, 490, 490, 514, 524, 526, 534, 547, 612, 635, 635, 635, 672]}, "dispersion_cm-1": {"(ζ, 0, 0)": {"ζ = 0": [0, 0, 0, 82, 82, 84, 84, 117, 117, 125, 125, 160, 160, 170, 170, 177, 193, 193, 202, 232, 244, 244, 255, 296, 296, 312, 314, 323, 323, 328, 328, 336, 336, 414, 456, 456, 466, 494, 501, 505, 505, 509, 509, 528, 538, 538, 572, 623], "ζ = 1/4*": [68, 70, 84, 86, 90, 106, 108, 114, 130, 163, 163, 164, 173, 175, 189, 198, 213, 221, 230, 237, 249, 251, 263, 289, 303, 305, 316, 323, 327, 345, 346, 356, 361, 405, 444, 456, 469, 492, 500, 502, 508, 518, 531, 534, 537, 560, 593, 630], "ζ = 1/2": [88, 89, 91, 93, 100, 119, 131, 135, 142, 145, 168, 176, 190, 193, 200, 203, 206, 250, 252, 257, 258, 263, 270, 299, 306, 306, 315, 316, 316, 358, 360, 375, 390, 420, 432, 445, 470, 499, 499, 502, 507, 511, 530, 537, 565, 569, 638, 646]}, "(ζ, ζ, 0)": {"ζ = 0": [0, 0, 0, 82, 82, 84, 84, 117, 117, 125, 125, 160, 160, 170, 170, 177, 193, 193, 202, 232, 244, 244, 255, 296, 296, 312, 314, 323, 323, 328, 328, 336, 336, 414, 456, 456, 466, 494, 501, 505, 505, 509, 509, 528, 538, 538, 572, 623], "ζ = 1/4*": [82, 87, 88, 95, 98, 101, 118, 162, 164, 168, 173, 186, 187, 198, 211, 219, 227, 230, 236, 244, 259, 268, 273, 294, 295, 299, 299, 308, 320, 362, 369, 371, 384, 400, 456, 473, 474, 487, 496, 509, 509, 521, 541, 564, 564, 588, 589, 640], "ζ = 1/2": [94, 99, 99, 107, 107, 107, 141, 141, 165, 174, 191, 191, 213, 218, 220, 224, 228, 228, 243, 263, 263, 278, 283, 283, 296, 300, 329, 346, 346, 379, 387, 387, 402, 414, 479, 479, 490, 490, 519, 520, 524, 531, 548, 616, 629, 635, 635, 674]}, "(0, 0, ζ)": {"ζ = 0": [0, 0, 0, 82, 82, 84, 84, 117, 117, 125, 125, 160, 160, 170, 170, 177, 193, 193, 202, 232, 244, 244, 255, 296, 296, 312, 314, 323, 323, 328, 328, 336, 336, 414, 456, 456, 466, 494, 501, 505, 505, 509, 509, 528, 538, 538, 572, 623], "ζ = 1/4*": [25, 25, 45, 68, 68, 93, 93, 105, 126, 126, 126, 153, 153, 168, 179, 179, 193, 193, 202, 237, 238, 238, 255, 299, 299, 313, 314, 323, 323, 328, 328, 335, 335, 419, 456, 456, 466, 494, 501, 505, 505, 508, 508, 525, 538, 538, 575, 625], "ζ = 1/2": [45, 45, 52, 52, 82, 82, 97, 97, 126, 126, 131, 149, 149, 160, 185, 185, 193, 193, 202, 232, 232, 241, 255, 302, 302, 313, 314, 323, 323, 329, 329, 334, 334, 425, 456, 456, 466, 493, 501, 505, 505, 508, 508, 522, 538, 538, 578, 627]}}, "density_of_states": {"bin_width_cm-1": 40, "percent_of_modes": [0, 2, 12, 6, 10, 8, 10, 10, 5, 6, 2, 5, 11, 5, 4, 3, 1]}, "mean_frequency_cm-1": 315, "mean_frequency_by_element_cm-1": {"Ba": 101, "Nb": 227, "O": 412}, "debye_temperature_of_the_mean_frequency_K": 605, "widest_gap_cm-1": 7, "branch_groups": [{"branches": 34, "range_cm-1": [0, 425], "kinetic_energy_percent": {"Nb": 42, "O": 40, "Ba": 18}}, {"branches": 14, "range_cm-1": [432, 674], "kinetic_energy_percent": {"O": 95}}], "zero_point_energy_meV_per_atom": 58.6, "vibrational_free_energy_meV_per_atom": {"50 K": 58, "100 K": 57, "200 K": 47, "298 K": 29, "600 K": -63, "1000 K": -243}, "vibrational_entropy_J_per_K_mol_atoms": {"50 K": 1.3, "100 K": 5.1, "200 K": 13.8, "298 K": 21.1, "600 K": 36.6, "1000 K": 48.9}, "isochoric_heat_capacity_J_per_K_mol_atoms": {"50 K": 3.0, "100 K": 8.6, "200 K": 16.4, "298 K": 20.1, "600 K": 23.5, "1000 K": 24.4}, "isochoric_specific_heat_at_298_K_J_per_g_K": 0.365, "mean_on_site_force_constant_N_per_m": {"Ba": 92, "Nb": 325, "O": 177}, "rms_displacement_along_one_axis_at_298_K_Å": {"Ba": 0.078, "Nb": 0.052, "O": 0.073}, "rms_displacement_along_one_axis_at_0_K_Å": {"Ba": 0.036, "Nb": 0.031, "O": 0.055}, "rms_displacement_by_axis_at_298_K_Å": {"Ba": {"c": 0.078, "perpendicular to c": 0.078}, "Nb": {"c": 0.053, "perpendicular to c": 0.051}, "O": {"c": 0.072, "perpendicular to c": 0.074}}}, "ground_state": {"method": "r²SCAN", "program": "dft", "energy_above_hull_meV_per_atom": 0, "magnetic_order": "none"}, "notes_on_the_results": {"notes": ["The zone's boundary is listed only where a wave doubles the cell. The softest mode there has 65% of its kinetic energy on Nb, 21% on Ba and 14% on O, and moves the atoms mostly perpendicular to c.", "It's calculated as a metal, without LO–TO splitting, so if the real crystal has a gap, the top of each band of modes may be too low."]}, "run_times": {"this_property": ["r²SCAN single point (16 atoms, 256 k-points): 11 s on 4 vCPUs (AMD EPYC).", "r²SCAN single point, 50 runs: from 16 s (16 atoms, 256 k-points) to 77 s (32 atoms, 128 k-points) on 16 vCPUs, summing to 31 min.", "phonopy, phonon spectrum and thermal properties from given force constants (16 atoms): 1 s on 4 vCPUs (Intel Xeon).", "phonopy, phonon density of states from given force constants (16 atoms): 1 s on 4 vCPUs (Intel Xeon).", "phonopy, phonon dispersion from given force constants (16 atoms): 1 s on 4 vCPUs (Intel Xeon).", "Together these used 8.3 vCPU-hours."]}}